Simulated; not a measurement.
{"formula": "Pd2AuF6", "space_group": "C2/m", "property": "magnetic ordering temperature, exchange couplings and magnons", "method": {"name": "r²SCAN+rVV10 fit to collinear orders' energies, with a classical Monte Carlo", "program": "The DFT code and UppASD 6.0.2", "known_error": "On insulators in our tests, it came within a quarter of the measured ordering temperature for 8 of 17, and was mostly too high."}, "notes": ["The couplings are from the energies of collinear orders, with the relaxed crystal held. 16 runs were made, in cells of up to 36 atoms. The k-meshes have 45 to 72 points.", "The magnons are from linear spin-wave theory without anisotropy.", "The Curie–Weiss temperature is much rougher than an ordering temperature, and can have the wrong sign where couplings compete.", "A coupling's neighbours are the number of such pairs that an atom of its first site has, on average.", "With the same couplings, quantum spins S would have mean-field and Curie–Weiss temperatures (S + 1)/S times as large as these classical ones.", "The values leave out spin–orbit coupling.", "The remaining notes are on the crystal's structure and ground state.", "Without a U, the gap in r²SCAN+rVV10 of a compound with moments on an open d shell can be several times too narrow.", "r²SCAN+rVV10 can choose the wrong magnetic order, or give one to a crystal that really has none."], "values": {"neel_temperature_K": 36, "mean_field_temperature_K": 56, "curie_weiss_temperature_K": 38, "model_keeps_the_order": true, "magnon_bandwidth_meV": 61, "fastest_magnon_speed_km_per_s": 12, "slowest_magnon_speed_km_per_s": 2.1, "mean_spins_with_what_they_induce_μB": {"Au": 1.0}, "chief_couplings": [{"pair": "Au–Au", "distance_Å": 3.29, "neighbours": 2, "spins": "opposed", "J_meV": -0.93}, {"pair": "Au–Au", "distance_Å": 6.84, "neighbours": 2, "spins": "parallel", "J_meV": -0.92}, {"pair": "Au–Au", "distance_Å": 7.07, "neighbours": 4, "spins": "opposed", "J_meV": -0.11}, {"pair": "Au–Au", "distance_Å": 7.43, "neighbours": 4, "spins": "parallel", "J_meV": 3.52}]}, "structure": {"cell": {"a": 12.371, "b": 6.84, "c": 3.285, "beta": 97.75}, "sites": [["Pd", "4e", 0.25, 0.25, 0], ["Au", "2c", 0, 0, 0.5], ["F", "4i", 0.2397, 0, 0.3027], ["F", "8j", 0.0939, 0.2313, 0.7862]], "relaxed_in": "r²SCAN+rVV10", "starting_structure": "a calculated one from the Alexandria database"}, "ground_state": {"method": "r²SCAN+rVV10", "program": "dft", "energy_above_hull_meV_per_atom": 150, "magnetic_order": "antiferromagnetic"}, "notes_on_the_results": {"notes": ["They are fitted to E = −Σ J e·e over pairs of unit vectors, so a positive J favours parallel spins. There are 5 couplings, out to 7.4 Å, which take in those of longer bonds. Of the couplings, 1 is too small to tell from none, and taken as none. The fit misses the energies by 0.16 meV per spin, where those energies span 16 meV per spin.", "All of one atom's couplings add up to: Au +14.5 meV. In such a sum each counts as positive where it favours this order. In the model, parallel spins lie 2.3 meV per spin above this order, with the structure held.", "In the model this order is stable against every small turn, so no spiral, canting or other order lies lower."]}, "run_times": {"this_property": ["r²SCAN+rVV10 single point, 16 runs (spin-polarised): from 8 s (18 atoms, 72 k-points) to 38 s (36 atoms, 45 k-points) on 16 vCPUs, summing to 4.5 min.", "UppASD, classical Heisenberg Monte Carlo temperature scan with the model's ground state and spin waves (2 spins and 12 couplings per cell, supercells of some thousands of spins): 17 s on 16 vCPUs (Intel Xeon).", "Together these used 76 vCPU-minutes."]}}